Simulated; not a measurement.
{"formula": "Li8Nb2O9", "space_group": "P-1", "property": "point defect", "of": {"defect": "F on O's site", "site": ["O", "2i", 0.0229, 0.3555, 0.8567]}, "method": {"name": "r²SCAN supercell at one k-point, searched from several starting structures in PBEsol, relaxed in VASP, given its energies by single points in our DFT code, corrected for its size, and set against HSE06's band edges", "program": "VASP 6.6.1 for the supercells' structures, with our DFT code for their energies, our DFT code for the band edges and the permittivity, and pydefect 0.10.1 for the correction", "known_error": "Twenty donors' levels were 0.15 eV from measured ones on average, but the seven deeper than 0.1 eV were 0.4 off and the worst 1.4; formation energies were 0.5 eV off for Schottky and Frenkel pairs, nearly all in halides, and a like calculation of neutral oxygen vacancies was 0.8 eV off. All those tests but the oxygen vacancies' had VASP's energies for the supercells, and not our DFT code's. The cells weren't relaxed again in our DFT code, which would usually change the energies only slightly. A capture's relaxation and emission peak are more sensitive to that."}, "notes": ["Only the nearest neighbours are listed, so longer bonds may be left out. In such a compound of Nb, HSE06's gap may be too wide as well as too narrow, and the levels' depths err with it. The edges' error also passes into the formation energies of charged states, and of those with a shallow or localised carrier.", "The remaining notes are on the crystal's structure and ground state.", "In a wide-gap oxide of Ti, V, Nb, Ta, Mo or W, the gap in r²SCAN is typically 0 to 15% below the measured edge of absorption, by our tests."], "caution": "Some of these results are doubtful; see the notes after them.", "structure": {"cell": {"a": 5.845, "b": 8.763, "c": 15.144, "alpha": 87.15, "beta": 79.16, "gamma": 70.65}, "sites": [["Li", "2i", 0.0216, 0.1257, 0.0429], ["Li", "2i", 0.0672, 0.6216, 0.462], ["Li", "2i", 0.0913, 0.8776, 0.7368], ["Li", "2i", 0.0957, 0.4083, 0.1429], ["Li", "2i", 0.1705, 0.6239, 0.2383], ["Li", "2i", 0.1751, 0.8702, 0.5372], ["Li", "2i", 0.2056, 0.3732, 0.9605], ["Li", "2i", 0.2445, 0.909, 0.3459], ["Li", "2i", 0.2856, 0.6274, 0.0498], ["Li", "2i", 0.2897, 0.3758, 0.7625], ["Li", "2i", 0.3297, 0.1289, 0.4456], ["Li", "2i", 0.3684, 0.8394, 0.1599], ["Li", "2i", 0.416, 0.3789, 0.5235], ["Li", "2i", 0.4395, 0.8771, 0.9781], ["Li", "2i", 0.4496, 0.1246, 0.261], ["Li", "2i", 0.4741, 0.6589, 0.6483], ["Nb", "2i", 0.0065, 0.3735, 0.3498], ["Nb", "2i", 0.1413, 0.1245, 0.8565], ["Nb", "2i", 0.2426, 0.1274, 0.6385], ["Nb", "2i", 0.3924, 0.6237, 0.8553], ["O", "2i", 0.0229, 0.3555, 0.8567], ["O", "2i", 0.0367, 0.1369, 0.5546], ["O", "2i", 0.0422, 0.8739, 0.2523], ["O", "2i", 0.1005, 0.6342, 0.9404], ["O", "2i", 0.1034, 0.3764, 0.6574], ["O", "2i", 0.1302, 0.1431, 0.3436], ["O", "2i", 0.1462, 0.8877, 0.0629], ["O", "2i", 0.193, 0.6235, 0.7494], ["O", "2i", 0.2053, 0.3842, 0.4365], ["O", "2i", 0.2638, 0.8731, 0.8429], ["O", "2i", 0.2775, 0.6142, 0.5593], ["O", "2i", 0.3094, 0.3725, 0.2471], ["O", "2i", 0.3401, 0.113, 0.9437], ["O", "2i", 0.359, 0.8961, 0.643], ["O", "2i", 0.4217, 0.364, 0.0563], ["O", "2i", 0.4238, 0.1251, 0.7506], ["O", "2i", 0.4747, 0.8575, 0.441], ["O", "2i", 0.4882, 0.6059, 0.1558]], "relaxed_in": "r²SCAN", "starting_structure": "a calculated one from the Materials Project"}, "values": {"host_band_gap_eV": 4.94, "stable_charges": [1, 0], "further_charges_may_be_stable": true, "transition_levels": [{"charges": "+1/0", "above_valence_band_eV": 4.12, "below_conduction_band_eV": 0.81, "kind": "electron localised at the defect"}], "formation_energy_with_fermi_level_at_valence_band_top_eV": {"+1": -3.33, "0": 0.79}, "formation_energy_with_fermi_level_in_mid_gap_eV": -0.87, "growth_for_these_energies": {"favours_the_defect": "most", "chemical_potentials_from_elements_at_0_K_eV": {"F": -5.75, "O": -4.77}, "in_equilibrium_with": ["solid LiF from the Materials Project", "solid Li₂O from the Materials Project", "solid LiNbO₂ from the Materials Project"]}, "unpaired_electrons": {"+1": 0, "0": 1}, "capture_of_a_carrier": {"charge_before": 0, "captures": "hole", "zero_phonon_line_eV": 4.13, "relaxation_energy_eV": 1.11, "mean_phonon_energy_meV": 84, "huang_rhys_factor": 13.3, "classical_barrier_to_nonradiative_capture_eV": 2.04, "emission_peak_if_radiative_eV": 3.01, "emission_width_at_300_K_eV": 0.75}}, "ground_state": {"method": "r²SCAN", "program": "our DFT code", "energy_above_hull_meV_per_atom": 0, "magnetic_order": "none"}, "notes_on_the_results": {"notes": ["Charges from +1 to −1 were calculated, in a supercell of 152 atoms whose images lie 8.8 Å apart. There, at one mean-value k-point, away from Γ, VASP relaxed twelve defect structures with PBEsol, and then, with r²SCAN, the best at each charge that the defect held. A relaxation stops, often at its first step in the second functional, once it is predicted to gain under 4 meV more in the first or 8 meV in the second, and that gain is counted. One that runs out of steps may have up to 50 meV left. The size correction (after Kumagai and Oba) uses a static permittivity of 18 to 21 by axis. Of three sites it is on the one that is lowest at a charge of +1, by 0.03 and 0.29 eV in PBEsol. Its other charges were started only there, and on another site its levels may differ. Of the 18 sites that O has, only three were calculated.", "Aligned by the mean electrostatic potential, HSE06's valence-band top lies 0.77 eV below r²SCAN's, and its conduction-band bottom 0.33 eV above r²SCAN's, whose gap is 3.84 eV with the supercell's settings. Unless it is said below, a deep level stays put while those edges move, so its depth changes by that edge's shift.", "The formation energies and levels are from single points in our DFT code with r²SCAN, at the same k-point, on the structures that VASP relaxed: the perfect cell's and the defect's at charges of +1, 0 and −1, and also as the trapped electron distorts it. The elements' energies are our DFT code's too, as the chemical potentials are. The structures, the spins, the orbitals that decide which states count and the relaxation that follows a capture are VASP's. So are r²SCAN's own gap and band edges above, and the energy by which the perfect crystal traps a carrier, which therefore compares only roughly with the energies here.", "At the level (+1/0) the electron is localised on a single Nb (one with 1 F and 5 O neighbours). Its energy is taken from the orbital that it fills, in the distorted cell with that orbital empty, since r²SCAN would spread it out, and moves with the conduction-band bottom from r²SCAN to HSE06. It isn't known whether the defect can turn negative, since no starting structure put a second electron into the first one's distortion.", "At a charge of +1, it has 5 Li at 1.97 to 2.19 Å and 1 Nb at 2.22 Å, where O had 1 Nb at 1.91 Å and 5 Li at 1.95 to 2.10 Å. At a charge of 0 the defect has the localised electron. 75% of its orbital is on one Nb, with 7% on one O nearby. The Nb's 5 bonds to O, of 1.90 to 2.09 Å, lengthen by between 0.00 and 0.12 Å, and its bond to F, of 2.22 Å, shortens by 0.01 Å.", "At a charge of 0 the defect can capture a hole from the valence-band top, which frees 4.13 eV. The atoms then move, by 1.6 amu^½ Å in mass-weighted distance, and give 1.11 eV to phonons, so the emission peaks at 3.01 eV. Of that relaxation, 0.35 eV is the correction for the cell's size, mostly for the ions' polarisation beyond it. The motion and its forces are only those within the cell. By the forces that set off that motion, the phonons' mean energy is 84 meV, and so the Huang–Rhys factor is 13. That makes the band 0.72 eV wide at half its height in the cold, and 0.75 eV at 300 K. The two states' parabolas cross 2.0 eV up, which is the classical barrier to capture without light. Any error in HSE06's gap passes into these energies. Stiff modes rule the phonons' mean energy, so the Huang–Rhys factor is a lower bound. The hole is taken from its band's edge, though by this method it first traps itself in this crystal, by 0.84 eV, which would lower the zero-phonon line by as much. In our tests in GaN, this method's emission peaks were 0.15 to 0.9 eV too low.", "At a charge of −1 the extra electrons spread widely from each of the search's usual starting structures that settled in PBEsol, whose conduction band lies too low. So four distorted starting structures were relaxed again at a k-point where that band lies 0.14 eV higher. None gave a settled structure with those electrons localised in the gap. A DX centre isn't ruled out.", "By this method an electron also traps itself in the perfect crystal, by 0.41 eV, so no more than the rest of its depth binds it to the defect.", "F₂ and O₂ are taken as no richer than at 1000 K and 1 bar, and all else is at 0 K. With the Fermi level less than 3.33 eV above the valence-band top its energy is below zero, so it would form until it had pushed the Fermi level back."]}, "run_times": {"this_property": ["Our DFT code, r²SCAN single point (76 atoms, 16 k-points): 25 s on 4 vCPUs (Intel Xeon 6975P-C).", "Our DFT code, HSE06 single point with band energies (76 atoms, 12 k-points, bands at 3 k-points): 5.0 min on 32 vCPUs (Intel Xeon).", "Our DFT code, r²SCAN single point with band energies (76 atoms, 30 k-points, bands at 4 k-points): 11 s on 16 vCPUs (AMD EPYC).", "Our DFT code, r²SCAN DFPT Γ-point phonons, permittivity and Born charges with their ground state (76 atoms, 16 k-points, further k-points of its own for the field's response): 13 s on one H100 GPU.", "pydefect, finite-size charge corrections, 16 runs: 2 to 8 s each on 4 vCPUs, summing to 52 s.", "Our DFT code, r²SCAN single point, 5 runs (152 atoms, 1 k-point): from 37 s to 2.1 min (spin-polarised) on 4 vCPUs (Intel Xeon), summing to 5.7 min.", "Our DFT code, r²SCAN single point with band energies (76 atoms, 30 k-points, bands at 12 k-points): 4.6 min on 4 vCPUs (Intel Xeon).", "Its runs, timed or not, include those on the perfect crystal, and any on an element, but not those behind its hull of competing phases."]}}